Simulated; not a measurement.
{"formula": "MnF2", "space_group": "P4_2/mnm", "property": "relaxed structure and ground state", "method": {"name": "PBEsol", "program": "dft", "in_general": "The crystal is relaxed with density functional theory in a plane-wave PAW code, using PBEsol, a GGA functional, with spin. DFT starts from a learned potential's guess (PET-MAD or PET-OMat) where that lies near the starting structure, and from the starting structure too where the guess goes far. A few collinear magnetic orders are tried wherever a moment survives, and the relaxation keeps the starting symmetry unless such an order lowers it. All this is at 0 K, for perfectly ordered crystals, without zero-point energy, spin–orbit coupling, a Hubbard U or long-range dispersion forces."}, "structure": {"cell": {"a": 4.854, "c": 3.273}, "sites": [["Mn", "2a", 0, 0, 0], ["F", "4f", 0.3031, 0.3031, 0]], "relaxed_in": "PBEsol", "starting_structure": "a measured one from the Crystallography Open Database", "before_relaxation": {"space_group": "P4_2/mnm", "cell": {"a": 4.874, "c": 3.311}, "sites": [["Mn", "2a", 0, 0, 0], ["F", "4f", 0.3053, 0.3053, 0]]}}, "values": {"volume_Å3_per_atom": 12.85, "density_g_per_cm3": 4.0, "formation_energy_eV_per_atom": -2.218, "band_gap_eV": 2.04, "least_direct_gap_eV": 2.11, "magnetic_order": "antiferromagnetic", "net_spin_moment_μB_per_formula_unit": 0.0, "largest_atomic_spin_moment_μB": 4.1}, "measured": ["Measured at an unlisted temperature: a = 4.874 Å and c = 3.311 Å (Baur and Khan, Acta Crystallographica B, 1971; COD 9007535). The relaxed volume is 2.0% smaller. In the measured cell, the relaxed fractional coordinates put every atom within 0.02 Å of its measured place."], "notes_on_the_results": {"notes": ["Relaxed MnF₂: space group P4_2/mnm, 6 atoms in the primitive cell, 12.85 Å³ per atom, 4.00 g/cm³", "Neighbours: Mn has 6 F (2 at 2.08 and 4 at 2.12 Å) [MnF₆ octahedron, angles 79 to 101°]. F has 3 Mn (1 at 2.08 and 2 at 2.12 Å). The shortest Mn–Mn distance is 3.27 Å.", "Formation energy: −2.218 eV per atom, from α-Mn (space group I-43m, taken as ferrimagnetic, unlike the real metal) and F₂ molecules.", "Magnetism: antiferromagnetic, with no net moment. Spins are parallel out to 3.27 Å, and opposed in all of the Mn–Mn pairs at 3.80 Å and in none at 4.85 Å. The spins form alternating (100) layers, 2.4 Å apart. The moments within atomic spheres, whose radii are about 0.4 of each atom's shortest bond and so grow with it, are Mn ±4.10, F ±0.03 μB.", "This is the lowest state found from nine collinear starts. On the structure relaxed from parallel spins, rougher runs with fewer k-points give the states these energies in meV per Mn, by the share of Mn–Mn pairs that are opposed: this order (none at 3.30 Å, all at 3.82 Å and none at 4.87 Å), −61; half at 3.30 Å, 3/4 at 3.82 Å and none at 4.87 Å, −49; all at 3.30 Å, half at 3.82 Å and none at 4.87 Å, −37; all at 3.30 Å, half at 3.82 Å and half at 4.87 Å, −37; parallel, 0. With each relaxed and with the full k-points, this state lies 64 meV per Mn below parallel spins. The list leaves out further states, from −36 up.", "Band gap (PBEsol): 2.04 eV, indirect, from X to Γ. The least direct gap is 2.11 eV, at Γ."]}, "run_times": {"this_calculation": ["PBEsol single point, 15 runs (spin-polarised): from 2 s (6 atoms, 144 k-points, light settings) to 18 s (12 atoms, 80 k-points, light settings) on 4 vCPUs (Intel Xeon), summing to 1.8 min.", "PBEsol relaxation, 2 runs (6 atoms, spin-polarised, 6 steps): 14 s (216 k-points) and 16 s (175 k-points) on 4 vCPUs (Intel Xeon).", "PBEsol single point with band energies, 2 runs (6 atoms, 504 k-points, spin-polarised): 10 s (bands at 40 k-points) and 12 s (bands at 141 k-points) on 4 vCPUs (Intel Xeon).", "Together these used 10 vCPU-minutes."]}}